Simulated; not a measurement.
{"formula": "K2AcUSe4", "space_group": "P2/m", "property": "magnetic ground state among collinear orders", "method": {"name": "r²SCAN+rVV10", "program": "dft", "known_error": "On compounds of Ce, Yb and the actinides in our tests, it told rightly whether a magnet has a net moment or is an antiferromagnet in 29 of 41, and gave moments to 30 of 43 that have no magnetic order."}, "notes": ["The moments are spins alone, and a site's is that within a sphere whose radius is about 0.4 of its atom's shortest bond.", "The values with spin–orbit coupling rest on a further run, with no atom moved and the spins started along c. All the others leave it out. A small change in an actinide's spin doesn't show that the coupling matters little.", "A partly filled 5f shell has several states in r²SCAN, and a calculation can end in one that is up to 0.1 eV per atom above the lowest, with another gap and another ranking of the magnetic orders.", "The moments on uranium are the spins alone, without the orbital moment, which opposes the spin and is usually as large or larger. The real moments on uranium, and their order, may be quite different, or they may vanish.", "r²SCAN puts the filled 5f levels of uranium too high and the empty ones too low, so the real gap may be much wider than r²SCAN's.", "With spin–orbit coupling a gap in r²SCAN+rVV10 is usually too narrow, so it needn't be nearer the real one than the gap without."], "caution": "Some of these results are doubtful; see the notes after them.", "structure": {"cell": {"a": 7.68, "b": 4.424, "c": 7.998, "beta": 108.62}, "sites": [["K", "1a", 0, 0, 0], ["K", "1e", 0.5, 0.5, 0], ["Ac", "1f", 0, 0.5, 0.5], ["U", "1g", 0.5, 0, 0.5], ["Se", "2m", 0.2519, 0, 0.7211], ["Se", "2n", 0.2725, 0.5, 0.2851]], "relaxed_in": "r²SCAN+rVV10", "starting_structure": "a calculated one from the Alexandria database"}, "values": {"magnetic_order": "ferromagnetic", "kind_of_order_is_decided_in_this_method": false, "net_moment_μB_per_formula_unit": 3.0, "magnetisation_T": 0.14, "site_moments_μB": {"U": 2.69}, "with_spin_orbit": {"sizes_of_spin_moments_μB": {"U": 2.57}, "net_spin_moment_μB_per_formula_unit": 2.89}, "without_it_on_the_same_k_points": {"sizes_of_spin_moments_μB": {"U": 2.69}, "net_spin_moment_μB_per_formula_unit": 3.0}, "list_of_orders": [{"order": "spins opposed in all of the U–U pairs at 4.42 Å, none at 7.68 Å and none at 8.00 Å", "energy_meV_per_magnetic_atom": -12.0}, {"order": "spins opposed in none of the U–U pairs at 4.42 Å, all at 7.68 Å and all at 8.00 Å", "energy_meV_per_magnetic_atom": -7.7}, {"order": "spins opposed in none of the U–U pairs at 4.42 Å, all at 7.68 Å and none at 8.00 Å", "energy_meV_per_magnetic_atom": -5.3}, {"order": "spins opposed in none of the U–U pairs at 4.42 Å, none at 7.68 Å and all at 8.00 Å", "energy_meV_per_magnetic_atom": -0.4}, {"order": "parallel spins", "energy_meV_per_magnetic_atom": 0}]}, "ground_state": {"method": "r²SCAN+rVV10", "program": "dft", "energy_above_hull_meV_per_atom": 13}, "notes_on_the_results": {"notes": ["By their coarse meshes of k-points, the list's energies can be several meV off.", "The magnetic order is undecided, since the states that were compared may fill their orbitals differently. The values are for the one that ends lowest.", "This is the lowest state found from nine collinear starts. The list's distances and energies, per U, are from rougher runs with fewer k-points, on the structure relaxed from parallel spins. With the two compared states relaxed and with the full k-points, the best other state lies 5.1 meV per U higher. The gap depends on the magnetic order: on the k-points of the final runs in r²SCAN+rVV10, an order with opposed spins at +5.1 meV per U has a gap about 0.4 eV wider than the given order's. The list leaves out further states, from +3.1 up.", "The rougher runs and the final ones disagree by far more than their k-points explain, so they probably reached different fillings of the orbitals. So the differences from parallel spins in the list aren't couplings of the spins, and the order is in doubt."]}}